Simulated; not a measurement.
{"formula": "CsH3P2O7·H2O", "space_group": "P-1", "property": "band gap under pressure", "method": {"name": "r²SCAN, from cells of slightly less and more volume with the shape and atoms relaxed, at 0 K", "program": "dft", "known_error": "In our tests of r²SCAN on nine mostly stiff crystals without moments, the gap's dE/d ln V was on average 1.0 eV from the measured one and its dE/dP 7 meV per GPa, though a soft crystal's error per GPa can be many times that."}, "notes": ["The remaining notes are on the crystal's structure and ground state.", "The gap in r²SCAN is typically 20 to 30% too narrow, by our tests."], "caution": "The crystal's structure or ground state is in some doubt; see the notes after the results.", "structure": {"cell": {"a": 6.827, "b": 7.823, "c": 8.179, "alpha": 74.84, "beta": 69.09, "gamma": 88.64}, "sites": [["Cs", "2i", 0.1366, 0.3173, 0.1563], ["H", "2i", 0.1793, 0.7867, 0.1537], ["H", "2i", 0.2547, 0.0418, 0.5257], ["H", "2i", 0.2692, 0.5681, 0.4688], ["H", "2i", 0.3914, 0.7678, 0.8199], ["H", "2i", 0.4484, 0.6305, 0.7143], ["P", "2i", 0.2123, 0.2485, 0.6685], ["P", "2i", 0.3832, 0.8437, 0.2922], ["O", "2i", 0.024, 0.2974, 0.8067], ["O", "2i", 0.1657, 0.0627, 0.6469], ["O", "2i", 0.2404, 0.7002, 0.4613], ["O", "2i", 0.3086, 0.3813, 0.4857], ["O", "2i", 0.3274, 0.8459, 0.1247], ["O", "2i", 0.3531, 0.6464, 0.8294], ["O", "2i", 0.379, 0.0184, 0.3338], ["O", "2i", 0.3847, 0.2204, 0.7665]], "relaxed_in": "r²SCAN", "starting_structure": "a calculated one from the Materials Project"}, "values": {"gap_slope_with_pressure_meV_per_GPa": 84.4, "gap_slope_with_log_volume_eV": -1.59, "least_direct_gap_slope_with_log_volume_eV": -1.65, "hydrostatic_bulk_modulus_GPa": 18.9}, "ground_state": {"method": "r²SCAN", "program": "dft", "energy_above_hull_meV_per_atom": 20, "band_gap_eV": 6.39, "magnetic_order": "none"}, "notes_on_the_results": {"notes": ["With 2% less and more volume (steps of 0.02 in ln V), and the shape and atoms relaxed, the pressure changes by +0.41 and −0.35 GPa, which is a bulk modulus of 18.9 GPa. Each 1% of volume changes a by 0.24%, b by 0.20% and c by 0.66%, and the angles too.", "The r²SCAN gap changes by +33 meV when squeezed and by −31 meV when stretched, so dE/d ln V is −1.59 eV and dE/dP is 84.4 meV per GPa.", "The least direct gap changes by +33 meV when squeezed and by −33 meV when stretched, so its dE/d ln V is −1.65 eV and its dE/dP is 87.2 meV per GPa.", "The remaining notes are on the crystal's structure and ground state.", "The crystal lies 20 meV per atom above another structure of this formula, one from the Materials Project in space group P2_1/c."]}, "run_times": {"this_property": ["r²SCAN relaxation in a fixed cell, 11 runs (32 atoms, 120 k-points): from 40 s (5 steps) to 91 s (11 steps) on 16 vCPUs (AMD EPYC), summing to 11 min.", "r²SCAN single point with band energies, 3 runs (32 atoms, 36 k-points, bands at 78 k-points): 14 to 18 s each on 16 vCPUs (AMD EPYC), summing to 47 s.", "Together these used 3.2 vCPU-hours."]}}